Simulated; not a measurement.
{"formula": "CsAg4Cl7", "space_group": "Immm", "property": "magnetic ground state among collinear orders", "method": {"name": "r²SCAN+rVV10", "program": "dft", "known_error": "On oxides and halides that come out as metals without a U in our tests, it told rightly whether a magnet has a net moment or is an antiferromagnet in 25 of 44, and gave moments to 32 of 38 that have no magnetic order. Its competing phases and elements may have used any of our builds. Put on one zero, their energies agreed within 0.13 meV per atom in nine of ten, but about one magnetic run in fifty ended in another state."}, "notes": ["The moments are spins alone, and a site's is that within a sphere whose radius is about 0.4 of its atom's shortest bond.", "A label such as Ag2 counts that element's sites, in the structure's order.", "Without a U, r²SCAN+rVV10 can turn an insulating oxide or halide with moments into a metal.", "r²SCAN+rVV10 can give a metal moments that are too large, or that the real one lacks, and can choose the wrong order."], "caution": "Some of these results are doubtful; see the notes after them.", "structure": {"cell": {"a": 5.259, "b": 5.551, "c": 20.118}, "sites": [["Cs", "2a", 0, 0, 0], ["Ag", "4i", 0, 0, 0.3785], ["Ag", "4j", 0.5, 0, 0.2482], ["Cl", "2c", 0.5, 0.5, 0], ["Cl", "4i", 0, 0, 0.2517], ["Cl", "4j", 0.5, 0, 0.122], ["Cl", "4j", 0.5, 0, 0.3765]], "relaxed_in": "r²SCAN+rVV10", "starting_structure": "a calculated one from the Alexandria database"}, "values": {"magnetic_order": "ferromagnetic", "kind_of_order_is_decided_in_this_method": false, "net_moment_μB_per_formula_unit": 0.78, "magnetisation_T": 0.031, "site_moments_μB": {"Ag2": 0.16, "Cl4": 0.05, "Cl2": 0.07, "Cl3": 0.06}, "spin_polarisation_at_fermi_level_percent": -17, "list_of_orders": [{"order": "parallel spins", "energy_meV_per_magnetic_atom": 0}, {"order": "no moments", "energy_meV_per_magnetic_atom": 0.6}]}, "ground_state": {"method": "r²SCAN+rVV10", "program": "dft", "energy_above_hull_meV_per_atom": 16}, "notes_on_the_results": {"notes": ["By their coarse meshes of k-points, the list's energies can be several meV off.", "The polarisation is averaged over about 0.1 eV, and is negative since it favours the minority spin.", "The crystal's relaxation began in space group Imm2 with 12 atoms in the primitive cell, and ended within 0.03 Å of the higher symmetry of space group Immm.", "The magnetic order is undecided, since the lowest states are too close to rank with confidence. One of them has no moments, and the values are for another. The pairs that Cl bridges at over 140° are Ag–Cl–Ag at 5.26 Å (177°) and 5.55 Å (180°).", "No state is clearly lower than this one, of those found from 15 collinear starts. The list's distances and energies, per magnetic atom, are from rougher runs with fewer k-points, on the structure to which parallel spins first relaxed. With the two compared states relaxed and with the full k-points, the best other state lies 0.7 meV per magnetic atom higher. One rougher run, whose opposed spins are slight within the atomic spheres, ended 0.5 meV per magnetic atom below parallel spins, and isn't counted among the other states. The atoms that count as magnetic here are half of the Ag."]}}